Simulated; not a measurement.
{"formula": "BiMn2PaO8", "space_group": "I-4m2", "property": "altermagnetism and spin splitting", "method": {"name": "r²SCAN+U (U = 1.7 eV on Mn)", "program": "dft", "known_error": "Its classing of a given order agreed with a second analysis for all 137 antiferromagnets in our tests, so it is as sure as the calculated order and structure."}, "notes": ["These values belong to the calculated collinear order, which may well not be the real one, and another order would have others.", "In the calculated order, spins are opposed in 1/4 of the Mn1–Mn2 pairs at 3.89 Å. An element's sites are numbered as they come in the structure. The real crystal's pattern can be another.", "The values leave out spin–orbit coupling.", "The remaining notes are on the crystal's structure and ground state.", "Few compounds of Pa have been made, so a missing competing phase is likelier than usual.", "In our tests on oxides, the gap in r²SCAN with a U missed measured ones by 0.5 eV on average, and was about as often too wide as too narrow.", "r²SCAN+U can choose the wrong magnetic order, or give one to a crystal that really has none."], "caution": "The crystal's structure or ground state is in some doubt; see the notes after the results.", "structure": {"cell": {"a": 7.036, "c": 6.612}, "sites": [["Bi", "2a", 0, 0, 0], ["Mn", "2b", 0, 0, 0.5], ["Mn", "2c", 0, 0.5, 0.25], ["Pa", "2d", 0, 0.5, 0.75], ["O", "8i", 0.1833, 0, 0.3156], ["O", "8i", 0.3286, 0, 0.9478]], "relaxed_in": "r²SCAN+U (U = 1.7 eV on Mn)", "starting_structure": "a calculated one from the Alexandria database"}, "values": {"is_altermagnet": false, "largest_spin_moment_within_a_sphere_μB": 2.48}, "ground_state": {"method": "r²SCAN+U", "program": "dft", "energy_above_hull_meV_per_atom": 211, "magnetic_order": "antiferromagnetic"}, "notes_on_the_results": {"notes": ["It isn't an altermagnet, since a translation takes one spin's atoms to the other's, which makes the two spins' bands the same at every k-point. None of the orders that were searched is one.", "The remaining notes are on the crystal's structure and ground state.", "In its magnetic order, a distortion shifts atoms by up to 0.01 Å, which is averaged out in the structure that is given."]}}